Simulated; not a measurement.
{"formula": "NdNi2P2", "space_group": "I4/mmm", "property": "electric field gradients and quadrupole couplings", "method": {"name": "r²SCAN", "program": "our DFT code", "known_error": "In our tests on 74 crystals, 83 quadrupole couplings of various elements lay typically 10% from the measured ones, and within 25% four times in five, though small ones can be far off."}, "notes": ["The gradients are for atoms at rest. Vzz is the tensor's principal value of largest size. A coupling is the size of eQVzz/h, for the isotope's tabulated quadrupole moment Q (Stone, IAEA, INDC(NDS)-0833, 2021).", "The gradient at Ni is less sure than the known error says. In our repeats of gradients over 0.3 × 10²¹ V/m² that passed our other checks, our DFT code's and VASP's sizes differed by over a quarter at 17 of 48 sites of Ni and 12 of 44 of Ir, against 4% of all others.", "In our tests on five metals of lanthanides with 4f in the core, each relaxed in both codes, our DFT code's and VASP's gradients at atoms other than the lanthanide and Pt differed by up to a quarter, and small ones and their asymmetries by more.", "Any hyperfine field from the 4f moments of Nd is left out.", "The remaining notes are on the crystal's structure and ground state.", "Nd is calculated as trivalent, with its 4f electrons held in the core, so their moment and levels are left out. Its PAW file is pslibrary's, regenerated with an added f projector that was set by agreement with VASP."], "caution": "Some of these results are doubtful; see the notes after them.", "structure": {"cell": {"a": 3.943, "c": 9.492}, "sites": [["Nd", "2a", 0, 0, 0], ["Ni", "4d", 0, 0.5, 0.25], ["P", "4e", 0, 0, 0.3702]], "relaxed_in": "r²SCAN", "starting_structure": "a calculated one from the Materials Project"}, "values": {"sites": {"Nd": {"Vzz_1e21_V_per_m2": null}, "Ni": {"Vzz_1e21_V_per_m2": 1.46, "asymmetry": 0.0, "Vzz_axis": "along c", "isotope": "61Ni", "quadrupole_coupling_size_MHz": 5.72, "highest_NQR_line_MHz": 2.86}, "P": {"Vzz_1e21_V_per_m2": 7.05, "asymmetry": 0.0}}}, "ground_state": {"method": "r²SCAN", "program": "our DFT code", "energy_above_hull_meV_per_atom": 0, "magnetic_order_without_4f_moments": "none"}, "notes_on_the_results": {"notes": ["In 10²¹ V/m², Vzz comes out as −1.9 (asymmetry 0.00) at Nd. That isn't given as a value, since the 4f electrons are frozen as a round shell, which leaves out their own gradient.", "By Löwdin's projections, Ni's d orbitals hold 8.92 electrons, and dxy + dx²−y² − (dxz + dyz)/2 − dz² is +0.05, with z along the axis of Vzz. These counts move charge from anions to cations, so they compare only between sites with like neighbours, and to about 0.03 electron. A positive imbalance makes Vzz more positive, but uneven p orbitals, which aren't counted, often outweigh it.", "At P, a coarser mesh of k-points may change the gradient by up to a quarter, or by 0.04 × 10²¹ V/m² where it is small."]}, "run_times": {"this_property": ["Our DFT code, r²SCAN single point with electric field gradients, 2 runs (5 atoms): 17 s (3,087 k-points) and 28 s (5,400 k-points) on 4 vCPUs (AMD EPYC).", "Our DFT code, r²SCAN single point (5 atoms, 1,200 k-points): 10 s on 4 vCPUs (AMD EPYC).", "Together these used 3.7 vCPU-minutes."]}}